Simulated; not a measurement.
{"formula": "Mg2IrZn", "space_group": "Pmmn", "property": "relaxed structure and formation energy", "method": {"name": "r²SCAN", "program": "our DFT code", "known_error": "On alloys and other crystals with few anions or none in our tests, it missed measured formation enthalpies by 0.05 eV per atom and volumes by 1.5% on average. Its competing phases and elements may have used any of our builds. Put on one zero, their energies agreed within 0.13 meV per atom in nine of ten, but about one magnetic run in fifty ended in another state."}, "notes": ["A learned potential took the relaxation's first steps, and DFT finished it. No distortion of lower symmetry was looked for, except any that an order of spins or orbitals brings, so the crystal may be unstable against one.", "The values with spin–orbit coupling rest on a further run, with no atom moved. All the others leave it out. In our tests on six compounds, our DFT code and VASP differed by 0.01 eV per atom on average in the coupling's effect on the formation energy.", "The hull is built from a list of measured and predicted phases of these elements, in the same method. Most of those were relaxed by a learned potential and then loosely by DFT, which in a few left the potential's cell as it was.", "In our tests the cohesive energies of 22 transition metals missed by 0.4 eV per atom on average, and a compound carries its elements' errors in proportion.", "The states at the Fermi level are averaged over about 0.1 eV.", "The formation energy is relative to hcp Mg, fcc Ir and hcp Zn."], "structure": {"origin_choice": 2, "cell": {"a": 4.506, "b": 5.613, "c": 4.946}, "sites": [["Mg", "4e", 0.25, 0.0024, 0.1759], ["Ir", "2a", 0.25, 0.25, 0.6749], ["Zn", "2b", 0.25, 0.75, 0.6376]], "relaxed_in": "r²SCAN", "before_relaxation": {"source": "a calculated one from the Alexandria database", "space_group": "Pmmn", "origin_choice": 2, "cell": {"a": 4.554, "b": 5.676, "c": 4.983}, "sites": [["Mg", "4e", 0.25, 0.0023, 0.1761], ["Ir", "2a", 0.25, 0.25, 0.6778], ["Zn", "2b", 0.25, 0.75, 0.6369]]}}, "values": {"formation_energy_eV_per_atom": -0.33, "energy_above_hull_meV_per_atom": 76, "cohesive_energy_eV_per_atom": 3.33, "band_gap_eV": 0.0, "states_at_fermi_level_per_eV_per_atom": 0.38, "unenhanced_sommerfeld_coefficient_mJ_per_K2_per_mol_of_atoms": 0.89, "density_g_per_cm3": 8.13, "volume_Å3_per_atom": 15.64, "magnetic_order": "none", "formation_energy_with_spin_orbit_eV_per_atom": -0.316, "band_gap_with_spin_orbit_eV": 0.0, "states_at_fermi_level_with_spin_orbit_per_eV_per_atom": 0.37, "dimensions_of_bonding": 3, "is_polar": false, "nearest_neighbours_Å": {"Mg–Zn": 2.69, "Ir–Zn": 2.73}, "neighbours": {"Mg": "4 Zn (1 at 2.69, 2 at 2.80 and 1 at 3.02 Å), 4 Ir (2 at 2.76, 1 at 2.83 and 1 at 2.84 Å) and 4 Mg (1 at 2.78, 1 at 2.83 and 2 at 2.85 Å) [anticuboctahedron]", "Ir": "4 Zn (2 at 2.73 and 2 at 2.81 Å) and 8 Mg (4 at 2.76, 2 at 2.83 and 2 at 2.84 Å) [anticuboctahedron]", "Zn": "8 Mg (2 at 2.69, 4 at 2.80 and 2 at 3.02 Å) and 4 Ir (2 at 2.73 and 2 at 2.81 Å) [anticuboctahedron]"}, "shortest_distances_of_other_pairs_Å": {"Zn–Zn": 3.85, "Ir–Ir": 3.99}, "lowest_mixture_of_other_formulas": [{"formula": "Mg2IrZn3", "space_group": "R-3m", "share_of_atoms": 0.5, "formation_energy_eV_per_atom": -0.386, "structure_is_from": "Alexandria"}, {"formula": "Mg3Ir", "space_group": "P6_3cm", "share_of_atoms": 0.333, "formation_energy_eV_per_atom": -0.35, "structure_is_from": "the Materials Project"}, {"formula": "MgIr", "space_group": "Cmce", "share_of_atoms": 0.167, "formation_energy_eV_per_atom": -0.401, "structure_is_from": "the Materials Project"}], "energy_above_that_mixture_meV_per_atom": 47}, "notes_on_the_results": {"notes": ["The crystal lies 76 meV per atom above another structure of this formula, one built by analogy with a form of Mg₂RhZn, in space group Cmcm. That structure has a formation energy of −0.406 eV per atom and 16.5 Å³ per atom, and is listed with 8 atoms in its primitive cell. On its own mesh of k-points, that structure's gap is zero in r²SCAN.", "No lower state came from starting with parallel or opposed spins."]}, "run_times": {"relaxation_and_ground_state": ["The learned potential PET-MAD, first guess at the structure, which DFT may not use (8 atoms): 6 s on 4 vCPUs (AMD EPYC).", "Our DFT code, r²SCAN single point, 8 runs (8 atoms): from 11 s to 27 s (both of those: 280 k-points, spin-polarised, light settings) on 4 vCPUs, summing to 2.4 min.", "Our DFT code, r²SCAN single point, 4 runs (16 atoms, spin-polarised, light settings): from 10 s (140 k-points) to 20 s (128 k-points) on 16 vCPUs (Intel Xeon), summing to 53 s.", "Our DFT code, r²SCAN relaxation (8 atoms, 300 k-points, 5 steps): 11 s on 16 vCPUs (Intel Xeon).", "Our DFT code, r²SCAN single point with band energies (8 atoms, 360 k-points, bands at 308 k-points): 14 s on 16 vCPUs (Intel Xeon).", "Our DFT code, r²SCAN single point with density of states (8 atoms, 180 k-points, 1,440-point k-mesh for the density of states): 9 s on 16 vCPUs (Intel Xeon).", "Our DFT code, r²SCAN+SOC single point with density of states (8 atoms, 180 k-points, 1,440-point k-mesh for the density of states): 37 s on 16 vCPUs (Intel Xeon).", "Together these used 43 vCPU-minutes."]}}